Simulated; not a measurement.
{"formula": "Ag3Sb", "space_group": "Pmm2", "property": "Seebeck coefficient against doping and temperature", "of": {"carriers": "holes"}, "method": {"name": "Boltzmann equation at a constant relaxation time, on HSE06's bands with spin–orbit coupling, as our own script fitted them to its levels and r²SCAN's", "program": "The DFT code and BoltzTraP2 26.3.1", "known_error": "In our tests on five undoped semimetals at 300 K, it had the wrong sign in two, and missed the measured coefficients by 8 to 79 μV/K, while it gave another, Fe₂VAl, a false gap of about 1 eV. In later tests with the DFT code on ScAs and WSi₂, whose bands overlap by over 1 eV, it had the right signs, and missed their small coefficients by up to 7 μV/K. Our only test on a doped crystal whose bands overlap by over 0.1 eV in r²SCAN was Cu₃SbSe₄, which is really a semiconductor, and there it missed measured coefficients by up to 370 μV/K."}, "notes": ["Each mass is that of one parabolic band with as many holes and the same conductivity or Seebeck coefficient. Those are of the holes alone, and count the undoped crystal's own among them.", "The values without an axis are for grains of all orientations side by side.", "While one sign of carrier conducts, the coefficient depends on how the relaxation time changes with energy, and not on its length. The second set of values has scattering in proportion to the density of states, which in doped crystals missed measurements by more, nearly always falling short, and sometimes had the wrong sign. Among undoped semimetals it had the measured sign in CoSi, NbP, NbAs, TaAs and ScAs, but on r²SCAN's bands not in Fe₂VAl.", "Doping only moves the Fermi level in the static crystal's bands, which is crude at 10²¹ per cm³. Phonon drag and polarons are left out, and whether the crystal can be so doped or so heated isn't calculated.", "The remaining notes are on the crystal's structure and ground state.", "A real form can lie above another if it is made at high pressure or temperature. DFT can also misrank two forms, as r²SCAN puts rutile above anatase, and hcp Co above bcc."], "caution": "Some of these results are doubtful; see the notes after them.", "structure": {"cell": {"a": 3.261, "b": 4.681, "c": 5.165}, "sites": [["Ag", "1a", 0, 0, 0], ["Ag", "1b", 0, 0.5, 0.329], ["Ag", "1c", 0.5, 0, 0.4712], ["Sb", "1d", 0.5, 0.5, 0.82]], "relaxed_in": "r²SCAN", "starting_structure": "a calculated one from the Materials Project"}, "values": {"seebeck_coefficient_microvolt_per_K": null}, "ground_state": {"method": "r²SCAN", "program": "dft", "energy_above_hull_meV_per_atom": 115, "magnetic_order": "none"}, "notes_on_the_results": {"notes": ["The fit to HSE06's levels misses by more than our check allows. The interpolation misses further points by about 14 meV, which is more than our check allows. So the figures are only a guide, and aren't counted as this crystal's values.", "The bands are r²SCAN's, corrected by a fit to HSE06's own levels at 109 k-points. Near the edges the fit misses a point that is left out of it by about 51 meV, on average.", "The bands have an overlap of 2.69 eV, against an overlap of 2.37 eV in r²SCAN with spin–orbit coupling. A narrow gap or an overlap can change much with the method, and these results with it.", "Within 0.3 eV of their top, the valence bands have maxima at a point near k = (0.14, 0.1, 0.46) (4 valleys, in one spin–orbit branch), at a point near k = (0.5, 0, 0.08) (2 valleys, 0.02 eV lower), at a point near k = (0.11, 0.1, 0.38) (8 valleys, in one spin–orbit branch, 0.03 eV lower), at a point near k = (0.14, 0.1, 0.44) (8 valleys, in one spin–orbit branch, 0.05 eV lower) and further off at other points. Here k is in the reciprocal axes of the conventional cell. Valleys with a barrier of under 15 meV between them count as one. Where the coupling parts the spins, a valley that is named for a point may lie beside it.", "BoltzTraP2 interpolated the bands from 635 k-points that symmetry leaves distinct, and misses further points in and around the overlap by about 14 meV.", "If the real crystal has a gap, even HSE06 may leave it too narrow or closed, since the structure was relaxed without one, which can move the bonds that set it.", "The undoped crystal's own electrons and holes change the coefficient by 10 μV/K or more up to 10²¹ per cm³ at 300 K, up to 10²¹ at 600 K and up to 10²¹ at 900 K, and the second set's often at heavier doping and lower temperature too. Those values hang on the overlap, and on giving electrons and holes the same relaxation time.", "The undoped values hang on the overlap, and the coefficient above all on the assumption that electrons and holes have the same relaxation time. At 300, 600 and 900 K the two sets disagree even in its sign, so the bands alone don't settle it.", "The highest power factor is sought among the dopings of 10¹⁷ to 10²¹ per cm³ that give the coefficient the carriers' own sign, and leave the Fermi level within 0.5 eV of the overlap. At 600 and 900 K it is still rising at one of those limits. At 300, 600 and 900 K its coefficient is under 100 μV/K in size, so the carriers' own conduction of heat would leave a poor thermoelectric.", "The remaining notes are on the crystal's structure and ground state.", "Another structure of this formula, a measured one (COD 1510041) in space group Pmmn, lies 70 meV per atom below the crystal."]}, "run_times": {"this_property": ["r²SCAN+SOC single point with band energies, 10 runs (4 atoms, 648 k-points): from 7 s (bands at 23 k-points) to 33 s (bands at 150 k-points) on 16 vCPUs, summing to 4.0 min.", "Gaussian-process model of a hybrid's correction to the bands, 5 runs: 1 to 2 s each on 4 vCPUs (AMD EPYC), summing to 7 s.", "HSE06+SOC single point with band energies, 4 runs (4 atoms, 64 k-points, light settings): from 40 s to 1.7 min (both of those: bands at 20 k-points) on 16 vCPUs (Intel Xeon), summing to 5.1 min.", "BoltzTraP2, band interpolation and Boltzmann transport (4 atoms, 14 bands, 635 irreducible k-points): 52 s on 4 vCPUs (AMD EPYC).", "BoltzTraP2, band interpolation and search for valleys (4 atoms, 14 bands, 635 irreducible k-points): 40 s on 4 vCPUs (AMD EPYC).", "Together these used 2.5 vCPU-hours."]}}